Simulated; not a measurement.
{"formula": "Ti6Ru5Ir", "space_group": "Immm", "property": "orbital make-up of the electronic states", "method": {"name": "r²SCAN, with Löwdin's projections of the states", "program": "our DFT code", "known_error": "In our tests on 61 crystals, our DFT code and VASP agreed within 0.05 eV on a centre and 1 point on a share nine times in ten, but another choice of orbitals often changes a share by 10 to 60% of itself, and typically moves a centre by 0.1 eV, or by 0.3 for an early metal's d and 0.7 for a metal's p."}, "notes": ["Our DFT code projects the states on free atoms' orbitals, made orthogonal by Löwdin's method, and our own script averages over energy, so counts and shares are approximate.", "A shell's centre is the mean energy of the middle 80% of its filled states, over all its element's atoms, and its marks are the means around their 10% and 90% points. Its count includes its share of the bonds, so a formally empty shell has one too.", "Energies are from the Fermi level, and states are counted down to −12 eV, or −17 for Ti 3d. A shell may have gaps between its marks, so its centre is a mean and needn't be a level. Weight in a distant band can pull a mark far out, and the centre too.", "Densities of states are of both spins, and are converged to about 5%, except beside narrow peaks and in dips. Those at the Fermi level are averaged over about 0.1 eV, so beside a steep edge they take in its tail.", "The rest of the states lies in shells that aren't named, such as most elements' outer s, or in no orbital, as between the atoms. Most metals' empty p shells aren't projected on, so their neighbours' counts and shares take in part of that weight.", "These states are calculated without spin–orbit coupling, which would split Ir 5d."], "values": {"filled_shells": {"Ti 3d": {"electrons_per_atom": 2.8, "centre_eV": -3.06, "lower_mark_eV": -5.0, "upper_mark_eV": -1.0}, "Ru 4d": {"electrons_per_atom": 7.4, "centre_eV": -3.31, "lower_mark_eV": -4.9, "upper_mark_eV": -1.9}, "Ir 5d": {"electrons_per_atom": 7.9, "centre_eV": -4.17, "lower_mark_eV": -5.4, "upper_mark_eV": -2.3}}, "states_at_the_fermi_level_per_eV_per_atom": 0.24, "mean_states_per_eV_per_atom_in_ranges_from_the_fermi_level": {"−1.5 to 0 eV": 0.31, "−0.3 to 0 eV": 0.26, "0 to 0.3 eV": 0.35, "0 to 1.5 eV": 1.64}, "shares_at_the_fermi_level_percent": {"Ti 3d": 64, "Ru 4d": 19, "Ir 5d": 4, "the rest": 13}, "states_at_the_fermi_level_per_eV_per_atom_of_its_element": {"Ti 3d": 0.31, "Ru 4d": 0.11, "Ir 5d": 0.12}}, "structure": {"cell": {"a": 4.341, "b": 6.137, "c": 13.02}, "sites": [["Ti", "4g", 0, 0.2465, 0], ["Ti", "8l", 0, 0.2517, 0.3318], ["Ru", "2b", 0, 0.5, 0.5], ["Ru", "4i", 0, 0, 0.167], ["Ru", "4j", 0.5, 0, 0.3343], ["Ir", "2c", 0.5, 0.5, 0]], "relaxed_in": "r²SCAN", "starting_structure": "a calculated one from the Alexandria database"}, "ground_state": {"method": "r²SCAN", "program": "our DFT code", "energy_above_hull_meV_per_atom": 0, "magnetic_order": "none"}, "notes_on_the_results": {"notes": ["Within 1.5 eV of the Fermi level the density of states, per eV and atom and averaged over about 0.1 eV, is highest (2.40) at +0.75 eV. Within 1.5 eV of the Fermi level it is lowest (0.16) at −0.40 eV."]}, "run_times": {"this_property": ["Our DFT code, r²SCAN single point with density of states (12 atoms, 9×9×9 k-mesh, 16×16×16 k-mesh for the density of states): 60 s on 16 vCPUs (AMD EPYC)."]}}